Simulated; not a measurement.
{"formula": "KInSe2", "space_group": "C2/c", "property": "formation and cohesive energy", "units": {"formation energy": "eV per atom", "cohesive energy": "eV per atom"}, "notes": ["The measured volume is a single paper's, mostly at room temperature, and other papers' can differ from it by 1 or 2%.", "These energies are for 0 K, without zero-point motion, and without spin–orbit coupling unless their method names it.", "The starting structure is a measured one from the Crystallography Open Database, with 32 atoms in the primitive cell.", "A method without structure_from relaxed the crystal itself. Its time sums all of its runs on this crystal, with any search of magnetic orders. A method with structure_from starts from that ground state, whose runs its time leaves out, and so does one with relaxed_again_from, which then relaxes the crystal by its own method. Runs on elements and free atoms, which many crystals share, are mostly left out too. Machines differ, so like runs' times can differ severalfold. K-points are counted before symmetry."], "caution": "Some of these results are doubtful; see the notes after them.", "calculated": {"the local density approximation": [{"method": "LDA", "program": "our DFT code", "notes": ["Its PAW files were made for PBE, and in tests two programs' LDA formation energies typically differed by 0.01 eV per atom, and by 0.02 in oxides."], "values": {"formation energy": -0.888}, "volume_above_measured_percent": -4.5, "vCPU_hours": 0.44, "longest_run": "Our DFT code, LDA single point with band energies (32 atoms, 12 k-points, bands at 14 k-points): 27 s on 16 vCPUs (AMD EPYC)"}], "GGAs": [{"method": "AM05", "program": "VASP 6.6.1", "values": {"formation energy": -0.893}, "volume_above_measured_percent": 4.1}, {"method": "BLYP", "program": "our DFT code", "values": {"formation energy": -0.971}, "volume_above_measured_percent": 14.4, "vCPU_hours": 0.56, "longest_run": "Our DFT code, BLYP relaxation (32 atoms, 12 k-points, 6 steps): 38 s on 16 vCPUs (AMD EPYC)"}, {"method": "PBE", "program": "VASP 6.6.1", "values": {"formation energy": -0.916}, "volume_above_measured_percent": 7.2}, {"method": "PBE", "program": "our DFT code", "values": {"formation energy": -0.917}, "volume_above_measured_percent": 7.4, "vCPU_hours": 0.69, "longest_run": "Our DFT code, PBE single point (32 atoms, 12 k-points, spin-polarised): 57 s on 16 vCPUs (Intel Xeon)"}, {"method": "PBEsol", "program": "our DFT code", "values": {"formation energy": -0.883}, "volume_above_measured_percent": 1.0, "vCPU_hours": 0.48, "longest_run": "Our DFT code, PBEsol single point (32 atoms, 12 k-points, spin-polarised): 49 s on 16 vCPUs (Intel Xeon)"}, {"method": "PBEsol", "program": "VASP 6.6.1", "values": {"formation energy": -0.881}, "volume_above_measured_percent": 0.8}, {"method": "revPBE", "program": "our DFT code", "values": {"formation energy": -0.901}, "volume_above_measured_percent": 13.8, "vCPU_hours": 0.46, "longest_run": "Our DFT code, revPBE single point with band energies (32 atoms, 12 k-points, bands at 10 k-points): 26 s on 16 vCPUs (AMD EPYC)"}, {"method": "RPBE", "program": "our DFT code", "values": {"formation energy": -0.898}, "volume_above_measured_percent": 15.2, "vCPU_hours": 0.63, "longest_run": "Our DFT code, RPBE single point with band energies (32 atoms, 12 k-points, bands at 11 k-points): 34 s on 16 vCPUs (AMD EPYC)"}], "GGAs with dispersion forces": [{"method": "BEEF-vdW", "program": "VASP 6.6.1", "values": {"formation energy": -0.936}, "volume_above_measured_percent": 9.1}, {"method": "optB86b-vdW", "program": "VASP 6.6.1", "values": {"formation energy": -0.911}, "volume_above_measured_percent": 1.8}, {"method": "optB88-vdW", "program": "VASP 6.6.1", "values": {"formation energy": -0.944}, "volume_above_measured_percent": 2.7}, {"method": "PBE+D3", "program": "our DFT code", "caution": "Some of these results are doubtful; see the notes after them.", "values": {"formation energy": -0.903}, "volume_above_measured_percent": -0.2, "vCPU_hours": 0.54, "longest_run": "Our DFT code, PBE+D3 relaxation (32 atoms, 12 k-points, 11 steps): 63 s on 16 vCPUs (Intel Xeon)"}, {"method": "rev-vdW-DF2", "program": "VASP 6.6.1", "values": {"formation energy": -0.9}, "volume_above_measured_percent": 2.3}, {"method": "revPBE+D3", "program": "our DFT code", "caution": "Some of these results are doubtful; see the notes after them.", "values": {"formation energy": -0.894}, "volume_above_measured_percent": -2.1, "vCPU_hours": 0.58, "longest_run": "Our DFT code, revPBE+D3 relaxation (32 atoms, 12 k-points, 10 steps): 28 s on 16 vCPUs (AMD EPYC)"}, {"method": "rVV10", "program": "VASP 6.6.1", "caution": "Some of these results are doubtful; see the notes after them.", "values": {"formation energy": -0.891}, "volume_above_measured_percent": 4.0}, {"method": "vdW-DF-cx", "program": "VASP 6.6.1", "values": {"formation energy": -0.889}, "volume_above_measured_percent": 1.8}, {"method": "vdW-DF2", "program": "VASP 6.6.1", "caution": "Some of these results are doubtful; see the notes after them.", "values": {"formation energy": -0.951}, "volume_above_measured_percent": 11.5}, {"method": "vdW-DF3-opt2", "program": "VASP 6.6.1", "caution": "Some of these results are doubtful; see the notes after them.", "values": {"formation energy": -0.895}, "volume_above_measured_percent": 1.0}], "meta-GGAs": [{"method": "LAK", "program": "VASP 6.6.1", "values": {"formation energy": -1.135}, "volume_above_measured_percent": 5.0}, {"method": "MS2", "program": "VASP 6.6.1", "values": {"formation energy": -0.943}, "volume_above_measured_percent": 2.9}, {"method": "revTPSS", "program": "VASP 6.6.1", "notes": ["In our tests this functional took one or more elements, which it isn't run on, to energies that seem too low by over 0.1 eV per atom. A compound could do the same."], "values": {"formation energy": -0.947}, "volume_above_measured_percent": 4.3}, {"method": "r²SCAN", "program": "our DFT code", "values": {"formation energy": -1.115, "cohesive energy": 3.19}, "volume_above_measured_percent": 3.2, "vCPU_hours": 0.54, "longest_run": "Our DFT code, r²SCAN single point (32 atoms, 12 k-points, spin-polarised): 33 s on 16 vCPUs (AMD EPYC)"}, {"method": "r²SCAN", "program": "VASP 6.6.1", "values": {"formation energy": -1.114, "cohesive energy": 3.19}, "volume_above_measured_percent": 3.2}, {"method": "r²SCAN", "program": "ABINIT 10.8.3", "values": {"formation energy": -1.111}, "volume_above_measured_percent": 3.4}, {"method": "r²SCAN+D3", "program": "our DFT code", "values": {"formation energy": -1.115}, "volume_above_measured_percent": 0.5, "vCPU_hours": 0.44, "longest_run": "Our DFT code, r²SCAN+D3 single point (32 atoms, 12 k-points, spin-polarised): 23 s on 16 vCPUs (AMD EPYC)"}, {"method": "r²SCAN+D4", "program": "our DFT code", "values": {"formation energy": -1.097}, "volume_above_measured_percent": 1.6, "vCPU_hours": 0.64, "longest_run": "Our DFT code, r²SCAN+D4 relaxation (32 atoms, 12 k-points, 8 steps): 46 s on 16 vCPUs (AMD EPYC)"}, {"method": "r²SCAN+rVV10", "program": "our DFT code", "values": {"formation energy": -1.096, "cohesive energy": 3.34}, "volume_above_measured_percent": 0.3, "vCPU_hours": 0.67, "longest_run": "Our DFT code, r²SCAN+rVV10 single point (32 atoms, 48 k-points): 42 s on 16 vCPUs (Intel Xeon)"}, {"method": "SCAN", "program": "VASP 6.6.1", "values": {"formation energy": -1.066}, "volume_above_measured_percent": 2.1}], "hybrid functionals": [{"method": "B3LYP", "program": "our DFT code", "values": {"formation energy": -1.099}, "volume_above_measured_percent": 9.8, "vCPU_hours": 2.0, "longest_run": "Our DFT code, B3LYP relaxation (32 atoms, 9 k-points, 7 steps): 1.8 min on 32 vCPUs (AMD EPYC)"}, {"method": "HSE06", "program": "our DFT code", "values": {"formation energy": -1.045}, "volume_above_measured_percent": 4.6, "vCPU_hours": 1.6, "longest_run": "Our DFT code, HSE06 relaxation (32 atoms, 9 k-points, 5 steps): 80 s on 32 vCPUs (AMD EPYC)"}, {"method": "HSE06", "program": "VASP 6.6.1", "values": {"formation energy": -1.053}, "volume_above_measured_percent": 4.3}, {"method": "HSE06+D3", "program": "our DFT code", "caution": "Some of these results are doubtful; see the notes after them.", "values": {"formation energy": -1.057}, "volume_above_measured_percent": -4.9, "vCPU_hours": 2.1, "longest_run": "Our DFT code, HSE06+D3 relaxation (32 atoms, 9 k-points, 7 steps): 1.9 min on 32 vCPUs (AMD EPYC)"}, {"method": "HSEsol", "program": "our DFT code", "values": {"formation energy": -1.038}, "volume_above_measured_percent": 0.3, "vCPU_hours": 13, "longest_run": "Our DFT code, HSEsol relaxation (32 atoms, 9 k-points, 8 steps): 22 min on 32 vCPUs (AMD EPYC)"}, {"method": "PBE0", "program": "our DFT code", "values": {"formation energy": -1.063}, "volume_above_measured_percent": 4.4, "vCPU_hours": 2.1, "longest_run": "Our DFT code, PBE0 relaxation (32 atoms, 9 k-points, 6 steps): 2.2 min on 32 vCPUs (AMD EPYC)"}, {"method": "r²SCAN0", "program": "our DFT code", "values": {"formation energy": -1.192}, "volume_above_measured_percent": 2.1, "vCPU_hours": 2.3, "longest_run": "Our DFT code, r²SCAN0 relaxation (32 atoms, 9 k-points, 6 steps): 2.2 min on 32 vCPUs (AMD EPYC)"}, {"method": "r²SCANh", "program": "our DFT code", "values": {"formation energy": -1.147}, "volume_above_measured_percent": 2.7, "vCPU_hours": 1.9, "longest_run": "Our DFT code, r²SCANh relaxation (32 atoms, 9 k-points, 5 steps): 74 s on 32 vCPUs (AMD EPYC)"}]}, "without_a_value": [{"methods": ["r²SCAN-L in VASP"], "why": "Our set-up doesn't run it."}, {"methods": ["OFR2 in VASP"], "why": "Our set-up doesn't run it."}], "notes_on_the_results": {"notes_on_several_methods": [{"methods": ["PBE+D3", "revPBE+D3", "rVV10", "vdW-DF2", "vdW-DF3-opt2", "HSE06+D3"], "note": "Its relaxation moved far from the starting structure, so its bonding may differ from the real crystal's."}, {"methods": ["PBE+D3", "revPBE+D3", "rVV10", "r²SCAN+D3", "r²SCAN+D4", "HSE06+D3"], "note": "Its formation energy is from bcc K (space group Im-3m), fcc In (space group Fm-3m, not its usual form) and trigonal Se (space group P3_121)."}]}}